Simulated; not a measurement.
{"formula": "Mg3Pd2Au3", "space_group": "Pmmm", "property": "relaxed structure and formation energy", "method": {"name": "r²SCAN", "program": "dft", "known_error": "On alloys and other crystals with few anions or none in our tests, it missed measured formation enthalpies by 0.05 eV per atom and volumes by 1.5% on average. Its competing phases and elements may have used any of our builds. Put on one zero, their energies agreed within 0.13 meV per atom in nine of ten, but about one magnetic run in fifty ended in another state."}, "notes": ["A learned potential took the relaxation's first steps, and DFT finished it. No distortion of lower symmetry was looked for, except any that an order of spins or orbitals brings, so the crystal may be unstable against one.", "The values with spin–orbit coupling rest on a further run, with no atom moved. All the others leave it out.", "The hull is built from a list of measured and predicted phases of these elements, in the same method. Most of those were relaxed by a learned potential and then loosely by DFT, which in a few left the potential's cell as it was.", "In our tests the cohesive energies of 22 transition metals missed by 0.4 eV per atom on average, and a compound carries its elements' errors in proportion.", "The states at the Fermi level are averaged over about 0.1 eV.", "A label such as Mg1 counts that element's sites, in the structure's order.", "The formation energy is relative to hcp Mg, fcc Pd (ferromagnetic in r²SCAN, unlike the real metal; the moments lower that metal by about 10 meV per Pd atom) and fcc Au.", "Our list of phases has no other structure of this formula, so none was compared."], "values": {"formation_energy_eV_per_atom": -0.579, "energy_above_hull_meV_per_atom": 23, "cohesive_energy_eV_per_atom": 3.53, "band_gap_eV": 0.0, "states_at_fermi_level_per_eV_per_atom": 0.32, "unenhanced_sommerfeld_coefficient_mJ_per_K2_per_mol_of_atoms": 0.76, "density_g_per_cm3": 11.06, "volume_Å3_per_atom": 16.45, "magnetic_order": "none", "formation_energy_with_spin_orbit_eV_per_atom": -0.586, "band_gap_with_spin_orbit_eV": 0.0, "states_at_fermi_level_with_spin_orbit_per_eV_per_atom": 0.33, "dimensions_of_bonding": 3, "is_polar": false, "nearest_neighbours_Å": {"Mg–Pd": 2.77, "Mg–Au": 2.78, "Au–Au": 2.87}, "neighbours": {"Mg1": "4 Pd at 2.77 Å, 4 Au at 2.79 Å and 4 Mg at 2.91 Å [cuboctahedron]", "Mg2": "4 Pd at 2.88 Å and 8 Au (4 at 2.88 and 4 at 2.91 Å) [cuboctahedron]", "Mg3": "4 Au at 2.78 Å, 4 Pd at 2.78 Å and 4 Mg at 2.91 Å [cuboctahedron]", "Pd": "6 Mg (2 at 2.77, 2 at 2.78 and 2 at 2.88 Å) and 6 Au (2 at 2.89 and 4 at 2.91 Å) [cuboctahedron]", "Au1": "4 Au at 2.87 Å, 4 Pd at 2.89 Å and 4 Mg at 2.91 Å [cuboctahedron]", "Au2": "6 Mg (2 at 2.78, 2 at 2.79 and 2 at 2.88 Å), 2 Au at 2.87 Å and 4 Pd at 2.91 Å [cuboctahedron]"}, "shortest_distances_of_other_pairs_Å": {"Pd–Pd": 3.73}, "lowest_mixture_of_other_formulas": [{"formula": "MgPdAu2", "space_group": "P4/mmm", "share_of_atoms": 0.5, "formation_energy_eV_per_atom": -0.536, "structure_is_from": "Alexandria"}, {"formula": "Mg2PdAu", "space_group": "Fm-3m", "share_of_atoms": 0.5, "formation_energy_eV_per_atom": -0.668, "structure_is_from": "the Materials Project"}], "energy_above_that_mixture_meV_per_atom": 23}, "structure": {"cell": {"a": 4.102, "b": 4.134, "c": 7.76}, "sites": [["Mg", "1a", 0, 0, 0], ["Mg", "1c", 0, 0, 0.5], ["Mg", "1f", 0.5, 0.5, 0], ["Pd", "2s", 0.5, 0, 0.24], ["Au", "1h", 0.5, 0.5, 0.5], ["Au", "2r", 0, 0.5, 0.2412]], "relaxed_in": "r²SCAN", "before_relaxation": {"source": "a calculated one from the Alexandria database", "space_group": "Pmmm", "cell": {"a": 4.183, "b": 4.201, "c": 7.721}, "sites": [["Mg", "1a", 0, 0, 0], ["Mg", "1c", 0, 0, 0.5], ["Mg", "1f", 0.5, 0.5, 0], ["Pd", "2s", 0.5, 0, 0.2389], ["Au", "1h", 0.5, 0.5, 0.5], ["Au", "2r", 0, 0.5, 0.2407]]}}, "notes_on_the_results": {"notes": ["The relaxed crystal is itself among the listed phases, one from Alexandria.", "No lower state came from starting with parallel spins."]}, "run_times": {"relaxation_and_ground_state": ["The learned potential PET-MAD, first guess at the structure, which DFT may not use (8 atoms): 12 s on 4 vCPUs (AMD EPYC).", "r²SCAN single point, 5 runs (8 atoms): from 9 s (280 k-points, light settings) to 27 s (280 k-points, spin-polarised, light settings) on 4 vCPUs, summing to 91 s.", "r²SCAN relaxation, 2 runs (8 atoms): 13 s (294 k-points, 7 steps) and 16 s (648 k-points, 5 steps) on 16 vCPUs (AMD EPYC).", "r²SCAN single point with band energies (8 atoms, 392 k-points, bands at 282 k-points): 11 s on 16 vCPUs (AMD EPYC).", "r²SCAN single point with density of states (8 atoms, 144 k-points, 1,152-point k-mesh for the density of states): 30 s on 4 vCPUs (Intel Xeon).", "r²SCAN+SOC single point with density of states (8 atoms, 144 k-points, 1,152-point k-mesh for the density of states): 21 s on 16 vCPUs (AMD EPYC).", "Together these used 25 vCPU-minutes."]}}